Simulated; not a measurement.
{"formula": "CsCo2F6", "space_group": "I4_1/amd", "property": "Bader charges", "method": {"name": "r²SCAN+U (U = 2.3 eV on Co), with Bader's analysis of the density", "program": "our DFT code", "known_error": "In our tests on over 100 crystals, our DFT code's and VASP's mean charges of an element differed by 0.01 e in the median, and by about 0.3 e at most, in perchlorates, where our DFT code's match a calculation with all the electrons."}, "notes": ["A Bader charge is not an oxidation state: in a salt it's usually smaller, and in an alloy it also counts how the atoms share the space.", "Our own script averages the atoms' charges, and gives any maximum of the density on a bond between two like atoms of a non-metal or metalloid to those atoms.", "Electrons between the atoms, as in an electride, count as an atom's unless the density has a maximum there.", "The remaining notes are on the crystal's structure and ground state.", "r²SCAN+U can choose the wrong magnetic order, or give one to a crystal that really has none.", "With a U, an order of the d orbitals can distort a crystal far more than it really does."], "caution": "The crystal's structure or ground state is in some doubt; see the notes after the results.", "structure": {"origin_choice": 2, "cell": {"a": 7.309, "c": 10.338}, "sites": [["Cs", "4a", 0, 0.75, 0.125], ["Co", "8d", 0, 0, 0.5], ["F", "8e", 0, 0.25, 0.1777], ["F", "16g", 0.3069, 0.5569, 0.875]], "relaxed_in": "r²SCAN+U (U = 2.3 eV on Co)", "starting_structure": "a calculated one from the Open Quantum Materials Database"}, "values": {"mean_charges_e": {"Cs": 0.95, "Co": 1.81, "F": -0.76}, "mean_basin_volumes_Å3": {"Cs": 37.2, "Co": 7.9, "F": 14.2}}, "ground_state": {"method": "r²SCAN+U", "program": "our DFT code", "energy_above_hull_meV_per_atom": 8, "magnetic_order": "antiferromagnetic"}, "notes_on_the_results": {"notes": ["The remaining notes are on the crystal's structure and ground state.", "The crystal's structure is within 0.1 Å of space group Fd-3m.", "The crystal's relaxation began in space group Fd-3m with 18 atoms in the primitive cell, and didn't keep that symmetry.", "The crystal lies 8 meV per atom above another structure of this formula, one built by analogy with a form of CsNi₂F₆, in space group Imma.", "The crystal comes out as a metal with its U, which suits insulators: a U favours moments, and an order of charges or orbitals that would open a gap can be missed."]}, "run_times": {"this_property": ["Our DFT code, r²SCAN+U single point with Bader charges (18 atoms, 7×7×7 k-mesh, spin-polarised): 37 s on 16 vCPUs (AMD EPYC)."]}}